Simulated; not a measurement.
{"formula": "Sc5GaAl2", "space_group": "I4/mcm", "property": "electric field gradients and quadrupole couplings", "method": {"name": "r²SCAN", "program": "dft", "known_error": "In our tests on 74 crystals, 83 quadrupole couplings of various elements lay typically 10% from the measured ones, and within 25% four times in five, though small ones can be far off."}, "notes": ["The gradients are for atoms at rest. Vzz is the tensor's principal value of largest size. A coupling is the size of eQVzz/h, for the isotope's tabulated quadrupole moment Q (Stone, IAEA, INDC(NDS)-0833, 2021). A site's number counts its element's sites in the structure's order."], "caution": "Some of these results are doubtful; see the notes after them.", "values": {"sites": {"Sc1": {"Vzz_1e21_V_per_m2": 2.02, "asymmetry": 0.0, "isotope": "45Sc", "quadrupole_coupling_size_MHz": 10.8, "highest_NQR_line_MHz": 2.3}, "Sc2": {"Vzz_1e21_V_per_m2": 1.57, "asymmetry": 0.64, "isotope": "45Sc", "quadrupole_coupling_size_MHz": 8.35, "highest_NQR_line_MHz": 1.71}, "Ga": {"Vzz_1e21_V_per_m2": 0.16, "asymmetry": 0.0, "isotope": "69Ga", "quadrupole_coupling_size_MHz": 0.67, "highest_NQR_line_MHz": 0.335}, "Al": {"Vzz_1e21_V_per_m2": -1.55, "asymmetry": 0.53, "Vzz_axis": "at right angles to c", "isotope": "27Al", "quadrupole_coupling_size_MHz": 5.48, "highest_NQR_line_MHz": 1.57}}}, "structure": {"cell": {"a": 7.525, "c": 11.893}, "sites": [["Sc", "4c", 0, 0, 0], ["Sc", "16l", 0.1602, 0.6602, 0.154], ["Ga", "4a", 0, 0, 0.25], ["Al", "8h", 0.3675, 0.8675, 0]], "relaxed_in": "r²SCAN", "starting_structure": "a calculated one from the Alexandria database"}, "ground_state": {"method": "r²SCAN", "program": "dft", "energy_above_hull_meV_per_atom": 65, "magnetic_order": "none"}, "notes_on_the_results": {"notes": ["By Löwdin's projections, Al's p orbital along the axis of Vzz holds 1.00 electrons, and the two across it 0.89 each on average. These counts move charge from anions to cations, so they compare only between sites with like neighbours, and to about 0.03 electron. In our tests an imbalance of under 0.2 electron followed the gradient poorly.", "At Sc1, Sc2 and Ga, a coarser mesh of k-points may change the gradient by up to a quarter, or by 0.04 × 10²¹ V/m² where it is small."]}, "run_times": {"this_property": ["r²SCAN single point with electric field gradients, 2 runs (16 atoms): 8 s (7×7×7 k-mesh) and 12 s (600 k-points) on 16 vCPUs (AMD EPYC).", "r²SCAN single point (16 atoms, 7×7×7 k-mesh): 12 s on 16 vCPUs (AMD EPYC).", "Together these used 8.5 vCPU-minutes."]}}